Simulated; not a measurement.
{"formula": "Ag3PO4", "space_group": "P-43n", "property": "relaxed structure and ground state", "method": {"name": "vdW-DF-cx", "program": "VASP 6.6.1", "in_general": "The crystal is relaxed with density functional theory in VASP, a plane-wave PAW code, using vdW-DF-cx, a nonlocal van der Waals functional, with spin. DFT starts from a learned potential's guess (PET-MAD or PET-OMat) where that lies near the starting structure, and from the starting structure too where the guess goes far. A few collinear magnetic orders are tried wherever a moment survives, and the relaxation keeps the starting symmetry unless such an order lowers it. All this is at 0 K, for perfectly ordered crystals, without zero-point energy, spin–orbit coupling or a Hubbard U. VASP gives the energies, forces and stresses, and our own optimiser moves the atoms and the cell, with the stress corrected for the finite cutoff."}, "structure": {"cell": {"a": 5.995}, "sites": [["Ag", "6c", 0.25, 0.5, 0], ["P", "2a", 0, 0, 0], ["O", "8e", 0.1505, 0.1505, 0.1505]], "relaxed_in": "vdW-DF-cx", "starting_structure": "a measured one from the Crystallography Open Database", "before_relaxation": {"space_group": "P-43n", "cell": {"a": 6.026}, "sites": [["Ag", "6c", 0.25, 0.5, 0], ["P", "2a", 0, 0, 0], ["O", "8e", 0.1486, 0.1486, 0.1486]]}}, "values": {"volume_Å3_per_atom": 13.47, "density_g_per_cm3": 6.45, "formation_energy_eV_per_atom": -1.071, "band_gap_eV": 0.14, "least_direct_gap_eV": 0.26, "magnetic_order": "none"}, "measured": ["Measured at an unlisted temperature: a = 6.026 Å (Masse et al., Zeitschrift für Kristallographie 144, 76, 1976; COD 1007043). The relaxed volume is 1.5% smaller. In the measured cell, the relaxed fractional coordinates put every atom within 0.02 Å of its measured place."], "notes_on_the_results": {"notes": ["Relaxed Ag₃PO₄: space group P-43n, 16 atoms in the primitive cell, 13.47 Å³ per atom, 6.45 g/cm³", "Neighbours: Ag has 4 O at 2.36 Å and 2 Ag at 3.00 Å [AgO₄, with angles of 94 and 151°]. P has 4 O at 1.56 Å. O has 1 P at 1.56 Å and 3 Ag at 2.36 Å.", "Formation energy: −1.071 eV per atom, from fcc Ag (space group Fm-3m), black P (space group Cmce; measured enthalpies start from red P or else from white P, which lies higher) and O₂ molecules.", "Magnetism: no moments. No lower state came from starting with parallel or opposed spins.", "Band gap (vdW-DF-cx): 0.14 eV, indirect, from M to Γ. The least direct gap is 0.26 eV, at Γ."]}, "run_times": {"this_calculation": ["VASP, vdW-DF-cx single point, 5 runs (16 atoms): from 23 s (54 k-points, light settings) to 2.1 min (54 k-points, spin-polarised, light settings) on 32 vCPUs, summing to 4.7 min.", "The learned potential PET-OMat, finite-difference Hessian to precondition DFT's relaxation (16 atoms): 9 s on 4 vCPUs (AMD EPYC).", "VASP, vdW-DF-cx relaxation (16 atoms, 54 k-points, 3 steps): 84 s on 32 vCPUs (Intel Xeon).", "VASP, vdW-DF-cx single point with band energies (16 atoms, 108 k-points, bands at 84 k-points): 2.3 min on 32 vCPUs (AMD EPYC).", "Together these used 4.5 vCPU-hours."]}}